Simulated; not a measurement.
{"film": "amorphous ZrO₂", "gas": "H₂S", "bond": "Zr–O", "reaction": "Zr–O + H₂S → Zr–SH + H–O", "method": "Plane-wave PAW DFT in VASP 6.6.1, at Γ, in fixed periodic cells with one molecule and no spin. The learned potential PET-MAD, with D3(BJ), proposed paths from each bond's roomiest sides, chose the bonds that DFT repeats, and chose the optimiser's steps. r²SCAN+rVV10 converged every minimum and saddle on its own forces at 400 eV, and relaxed down both sides of each saddle. Vibrations, and the energies that an outcome or a doubt quotes, are also at those settings. The other energies are single points at those structures, at 600 eV and with harder PAW datasets for most non-metals, in r²SCAN+rVV10, r²SCAN, rev-vdW-DF2 and PBE0-D3(BJ), of which the last three may prefer other structures. The top and the products were also tried as a triplet and with opposed spins, in r²SCAN+rVV10.", "cells": "The film is modelled by 6 periodic cells, with no surface, which were chosen from 12 for a low energy and a wide gap. First the learned potential PET-MAD-S 1.6 quenched them from the melt at a median of about 70 K/ps, with springs to keep hot anions from pairing. r²SCAN, in an earlier build of our DFT code, then aged each by keeping whichever of over 100 local disturbances lowered it, and r²SCAN+rVV10 relaxed it to zero stress. This record uses 3 of them, with their atoms relaxed again in VASP.", "atoms_in_a_cell": {"O": 72, "Zr": 36}, "check_against_measurements": "These reactions missed our check against the literature, which is thin, and covers only H₂O and H₂ at Si–O, Ge–O, Si–Si and Si–N. With zero-point energies, r²SCAN+rVV10's lowest energies of reaction were 0.5 to 1.6 eV under four measured enthalpies, in silica, a sodium silicate and amorphous silicon, with one sign right. That mean error of 1.1 eV, or 530% of their size, misses both our first mark of 35% and the looser 0.3 eV that replaced it. Looking afterwards, we found each measured value between our lowest and typical ones, so these quickly made cells' most strained bonds are probably weaker than those that such measurements see. Only two of three measured orders were right, as H₂ came out harder to free from silicon than from its nitride. Two barriers met their mark of 25% on average, which says little: H₂'s release from silicon was 36% too high, and SiO₂'s typical barrier for H₂O matched a value that a model only extrapolates from the growth of cracks.", "known_errors": "In 14 such reactions of small molecules, all four functionals put the top too low against CCSD(T), by 0.16 to 0.23 eV on average (12 to 18%). So their agreement doesn't bound the error, and a rate may be 10³ to 10⁴ times too high at 25 °C, though tunnelling would raise the true one. Their energies of reaction were 0.03 to 0.05 eV off (4 to 8%). At 26 bonds in films, none of them a sulphide or selenide, our second DFT code agreed in r²SCAN+rVV10 to about 0.01 eV (1 to 2%). So did a 2×2×2 mesh, but for In₂O₃ and silicon's Si–Si, where it was 0.05 to 0.08 eV higher (3 to 13%). The search can miss the molecule's lowest pose near a bond, which leaves a barrier too low. The rest is by the learned potential. In a cell twice as wide, tops moved by 0.05 eV on average (3%) and products by 0.08 eV (13%), mostly down. The choice of random bonds leaves a typical value unsure by about 0.2 eV (11% of a top, and 27% of an energy of reaction), and a lowest value depends on these cells' few most strained bonds. The search is less sure in a film with a metal. In three of six such cases, twice the effort found a top or products 0.3 to 0.4 eV lower (about half the lowest values' mean size). It moved medians by up to 0.4 eV (45% of their mean size) for H₂O, and by up to 1.9 eV (160%) for HBr in Al₂O₃, so a large molecule's typical values in a dense film mean little.", "definitions": "The molecule H–Y splits across one of the film's bonds M–X, to give M–Y and X–H. Here M is Zr, X is O, and Y is the molecule's S. At a metal, Y usually ends among several cations, of which M is only one and needn't be the nearest, so a film's different bonds can give much the same products. Energies over the free gas include the strain of making room in a cell of fixed volume, which a surface would spare, and which can outweigh the bonds' own energies in a dense film or for a large molecule. The molecule reacts alone, inside the film. A second molecule, a surface, a charge or a radical can lower the barrier greatly. Other reactions, as where H goes to an atom that isn't bonded to M, weren't searched, and may be easier or end lower. These products too may lie lower once they have moved further apart. The top is the path's highest saddle, and the barrier counts from the lowest minimum found before it, which is usually the intact molecule near the bond or bound to M. Its way through the film to that minimum isn't included, and may be the slower step. The potential also proposed other forms of the molecule and of the products near the path's two ends, and the ways between those and the path weren't followed. The energy of reaction is that of the products' lowest form found. Where the film relaxed lower once the gas was taken away, energies count from that. Rates are for one bond, by harmonic transition-state theory, with no tunnelling or back reaction. Only the molecule, M, X and X's own H vibrate, none more softly than 60 cm⁻¹. A prefactor goes with the barrier as given, and so holds the zero-point term. The rate at 1 bar is the rate once there times the chance that a molecule is there, in equilibrium with an ideal gas, and free energies have each gas at 1 bar. The film needn't last at these temperatures.", "search": "The cells have 702 such bonds. The potential searched 24 at random, and 24 more whose tops or products were their cell's lowest in a quicker look at the rest. At the random ones it found other bonds reacting too or instead at 12, products that didn't last at 6, a saddle at 3, the molecule splitting at another bond first at 2 and no path at 1. Those counts aren't DFT's. At each bond with a barrier the potential then tried eight more poses of the intact molecule, and any in which the film had moved far or settled was passed over. DFT relaxed the lowest if it looked likely to add at least 0.08 eV and a tenth to the barrier, beyond any lasting change of the film at the path's start. ", "summary_eV": {"the lowest top over the free gas": {"r²SCAN+rVV10": 1.0, "r²SCAN": 1.5, "rev-vdW-DF2": 1.06, "PBE0-D3(BJ)": 0.91, "note": "Of the 6 bonds studied, the molecule splits at another bond first at 1. M and X stay bonded."}, "the barrier at the bond with the lowest top": {"r²SCAN+rVV10": 0.18, "r²SCAN": 0.19, "rev-vdW-DF2": 0.16, "PBE0-D3(BJ)": 0.24, "note": "Of the 6 bonds studied, the molecule splits at another bond first at 1. M and X stay bonded."}, "the lowest energy of reaction": {"r²SCAN+rVV10": 0.24, "r²SCAN": 0.73, "rev-vdW-DF2": 0.37, "PBE0-D3(BJ)": 0.03}, "a typical top over the free gas": {"r²SCAN+rVV10": 3.43, "r²SCAN": 3.91, "rev-vdW-DF2": 3.4, "PBE0-D3(BJ)": 3.25, "note": "It's over 2 bonds. The potential found a path of this reaction's own at only 3 of 24 random bonds. Of the 3 typical bonds studied, the molecule splits at another bond first at 1. M and X stay bonded at 2 of them. A doubt at one of them: The path's own end is only 0.06 eV under its top, so the way on to the products' lowest form may pass higher."}, "a typical barrier": {"note": "None is given at a metal, where it would mostly measure dragging a bound molecule from another cation to a crowded bond."}, "a typical energy of reaction": {"r²SCAN+rVV10": 1.26, "r²SCAN": 1.77, "rev-vdW-DF2": 1.29, "PBE0-D3(BJ)": 1.16, "note": "It's over 3 bonds. The potential found a path of this reaction's own at only 3 of 24 random bonds. M and X stay bonded at 3 of them."}}, "methods_agree_on": {"the sign of the lowest energy of reaction": true, "the sign of a typical energy of reaction": true, "the order of the bonds' tops": true, "the order of their energies of reaction": true}, "bonds": [{"cell": 1, "atoms_M_and_X": [78, 19], "chosen_for": "being typical", "outcome": "By DFT, the molecule splits at another bond first, so only these products are given, as DFT relaxed them from the potential's. M and X stay bonded in the products.", "over_the_free_gas_and_the_bare_film_eV": {"products": {"r²SCAN+rVV10": 0.6, "r²SCAN": 1.12, "rev-vdW-DF2": 0.64, "PBE0-D3(BJ)": 0.6}}, "r²SCAN+rVV10": {"zero-point_energies_to_add_eV": {"products": 0.17}, "bare_film": {"M's_neighbours_Å": "O 2.04, O 2.11, O 2.12, O 2.13, O 2.14, O 2.37, O 2.45", "X's_neighbours_Å": "Zr 2.02, Zr 2.13, Zr 2.23", "angles_at_X_from_M_degrees": [123, 127], "distances_Å": {"M–X": 2.13}, "Bader_charges": {"M": 2.68, "X": -1.33}, "gap_at_Γ_eV": {"r²SCAN+rVV10": 4.07, "PBE0-D3(BJ)": 5.95}}, "products": {"distances_Å": {"M–X": 2.2, "M–Y": 2.84, "Y–H": 3.39, "X–H": 1.01}, "Bader_charges": {"M": 2.61, "X": -1.38, "Y": -0.72, "H": 0.63}, "Y's_neighbours_Å": "H 1.35, Zr 2.73, Zr 2.84, Zr 2.87, Zr 2.97, Zr 3.21", "other_bonds_changed": {"made": {"O–Zr": 4, "Zr–S(Y)": 3}, "parted": {"O–Zr(M)": 1, "O–Zr": 1}}, "gap_at_Γ_eV": {"r²SCAN+rVV10": 3.6, "PBE0-D3(BJ)": 5.32}}, "atoms_about_M_in_the_products_Å": "Zr(M) 0.00 0.00 0.00; O 1.41 0.12 -1.43; O -1.92 0.45 -0.42; O 0.16 2.07 -0.25; O(X) -0.04 -1.87 1.15; O -0.58 -1.43 -1.60; O -0.36 0.95 2.10; H(H) 0.25 -1.45 2.03; S(Y) 2.61 0.69 0.88; Zr 1.83 2.16 -1.46; H 3.21 -0.06 -0.07; O 1.19 -0.78 3.14; O -2.61 -1.39 2.18; Zr -2.09 -3.00 0.91; Zr 1.42 -3.81 1.30; Zr 3.11 -1.37 2.62; O 3.85 1.86 -1.53; O -0.60 -4.43 1.16; O 3.28 0.56 3.59; O 2.02 -3.10 3.21; Zr 0.50 -1.87 4.80; O 5.01 -0.70 1.79; Zr 4.89 1.33 2.68", "rates": {"25 °C": {"free_energy_of_reaction_eV": 1.27}, "400 °C": {"free_energy_of_reaction_eV": 1.95}, "900 °C": {"free_energy_of_reaction_eV": 2.82}}}}, {"cell": 1, "atoms_M_and_X": [108, 46], "chosen_for": "being typical", "outcome": "The path has one saddle. The barrier counts from another minimum of the molecule's, which lies 0.19 eV under the path's start. The products' lowest form is 2.25 eV under the path's own end. M and X stay bonded in the products.", "over_the_free_gas_and_the_bare_film_eV": {"before the top": {"r²SCAN+rVV10": 3.29, "r²SCAN": 3.78, "rev-vdW-DF2": 3.23, "PBE0-D3(BJ)": 3.11}, "top": {"r²SCAN+rVV10": 4.0, "r²SCAN": 4.48, "rev-vdW-DF2": 3.98, "PBE0-D3(BJ)": 3.79}, "products": {"r²SCAN+rVV10": 1.68, "r²SCAN": 2.21, "rev-vdW-DF2": 1.69, "PBE0-D3(BJ)": 1.61}}, "barrier_eV": {"r²SCAN+rVV10": 0.71, "r²SCAN": 0.7, "rev-vdW-DF2": 0.74, "PBE0-D3(BJ)": 0.69}, "r²SCAN+rVV10": {"zero-point_energies_to_add_eV": {"before the top": 0.16, "top": 0.09, "products": 0.19}, "top's_imaginary_wavenumber_with_the_rest_of_the_film_held_per_cm": 504, "bare_film": {"M's_neighbours_Å": "O 2.06, O 2.08, O 2.12, O 2.18, O 2.19, O 2.19, O 2.20", "X's_neighbours_Å": "Zr 2.01, Zr 2.12, Zr 2.18", "angles_at_X_from_M_degrees": [102, 103], "distances_Å": {"M–X": 2.18}, "Bader_charges": {"M": 2.66, "X": -1.29}, "gap_at_Γ_eV": {"r²SCAN+rVV10": 4.07, "PBE0-D3(BJ)": 5.95}}, "before the top": {"distances_Å": {"M–X": 2.15, "M–Y": 2.69, "Y–H": 1.36, "X–H": 3.98}, "Bader_charges": {"M": 2.63, "X": -1.28, "Y": -0.09, "H": 0.08}, "Y's_neighbours_Å": "H 1.35, H 1.36, Zr 2.69, Zr 2.95, Zr 3.04, Zr 3.04, Zr 3.11", "other_bonds_changed": {"made": {"O–Zr": 1, "Zr–S(Y)": 3}}, "gap_at_Γ_eV": {"r²SCAN+rVV10": 3.92, "PBE0-D3(BJ)": 5.71}}, "top": {"distances_Å": {"M–X": 2.19, "M–Y": 2.75, "Y–H": 1.55, "X–H": 1.28}, "Bader_charges": {"M": 2.62, "X": -1.23, "Y": -0.35, "H": 0.28}, "other_bonds_changed": {"made": {"O–Zr": 1, "Zr–S(Y)": 2}}, "gap_at_Γ_eV": {"r²SCAN+rVV10": 3.88, "PBE0-D3(BJ)": 5.64}}, "products": {"distances_Å": {"M–X": 2.37, "M–Y": 3.11, "Y–H": 4.4, "X–H": 0.97}, "Bader_charges": {"M": 2.65, "X": -1.34, "Y": -0.62, "H": 0.64}, "Y's_neighbours_Å": "H 1.34, Zr 2.69, Zr 2.75, Zr 2.81, Zr 2.99, Zr 3.11", "other_bonds_changed": {"made": {"O–Zr": 4, "Zr–S(Y)": 4}, "parted": {"O–Zr": 3}}, "gap_at_Γ_eV": {"r²SCAN+rVV10": 3.77, "PBE0-D3(BJ)": 5.52}}, "atoms_about_M_at_the_top_Å": "Zr(M) 0.00 0.00 0.00; O 0.24 0.62 1.94; O 0.52 -1.72 0.99; O 1.02 -0.71 -1.64; O 1.45 1.52 -0.41; H(H) -2.04 0.36 -0.55; O(X) -2.06 0.13 0.71; O -1.27 -1.81 -0.88; O -1.04 2.30 -0.34; S(Y) -1.72 0.72 -2.02; H -2.25 -0.41 -2.56; Zr -3.11 -1.49 -0.08; Zr -2.98 2.11 0.33; O -2.38 -2.54 1.46; O -1.75 2.60 2.19; O -0.43 -0.28 -4.16; O -4.30 0.35 -0.27; O -1.00 3.24 -3.37; O -3.67 1.12 -3.88", "rates": {"25 °C": {"log10_prefactor_per_s": 13.8, "log10_rate_once_there_per_s": 1.8, "log10_rate_at_1_bar_per_s": -65.0, "its_range_over_the_methods": [-73.1, -61.5], "free_energy_of_reaction_eV": 2.37}, "400 °C": {"log10_prefactor_per_s": 13.4, "log10_rate_once_there_per_s": 8.0, "log10_rate_at_1_bar_per_s": -26.8, "its_range_over_the_methods": [-30.4, -25.2], "free_energy_of_reaction_eV": 3.04}, "900 °C": {"log10_prefactor_per_s": 13.2, "log10_rate_once_there_per_s": 10.2, "log10_rate_at_1_bar_per_s": -13.6, "its_range_over_the_methods": [-15.7, -12.7], "free_energy_of_reaction_eV": 3.89}}}, "doubts": ["Some of these results are doubtful; see the notes after them."], "notes_on_the_results": {"doubts": ["The path's own end is only 0.06 eV under its top, so the way on to the products' lowest form may pass higher."]}}, {"cell": 2, "atoms_M_and_X": [94, 15], "chosen_for": "being typical", "outcome": "The path has one saddle. The products' lowest form is 1.10 eV under the path's own end. M and X stay bonded in the products.", "over_the_free_gas_and_the_bare_film_eV": {"before the top": {"r²SCAN+rVV10": 2.16, "r²SCAN": 2.65, "rev-vdW-DF2": 2.15, "PBE0-D3(BJ)": 1.97}, "top": {"r²SCAN+rVV10": 2.85, "r²SCAN": 3.34, "rev-vdW-DF2": 2.83, "PBE0-D3(BJ)": 2.71}, "products": {"r²SCAN+rVV10": 1.49, "r²SCAN": 1.98, "rev-vdW-DF2": 1.55, "PBE0-D3(BJ)": 1.28}}, "barrier_eV": {"r²SCAN+rVV10": 0.69, "r²SCAN": 0.69, "rev-vdW-DF2": 0.68, "PBE0-D3(BJ)": 0.74}, "r²SCAN+rVV10": {"zero-point_energies_to_add_eV": {"before the top": 0.16, "top": 0.07, "products": 0.2}, "top's_imaginary_wavenumber_with_the_rest_of_the_film_held_per_cm": 422, "bare_film": {"M's_neighbours_Å": "O 2.02, O 2.04, O 2.09, O 2.11, O 2.12, O 2.14", "X's_neighbours_Å": "Zr 1.98, Zr 2.04, Zr 2.21", "angles_at_X_from_M_degrees": [106, 142], "distances_Å": {"M–X": 2.04}, "Bader_charges": {"M": 2.65, "X": -1.31}, "gap_at_Γ_eV": {"r²SCAN+rVV10": 4.16, "PBE0-D3(BJ)": 6.01}}, "before the top": {"distances_Å": {"M–X": 2.06, "M–Y": 2.8, "Y–H": 1.34, "X–H": 2.54}, "Bader_charges": {"M": 2.63, "X": -1.31, "Y": 0.03, "H": 0.0}, "Y's_neighbours_Å": "H 1.34, H 1.36, Zr 2.79, Zr 2.80, Zr 3.23, Zr 3.28", "other_bonds_changed": {"made": {"Zr–S(Y)": 1}, "parted": {"O–Zr": 1}}, "gap_at_Γ_eV": {"r²SCAN+rVV10": 3.67, "PBE0-D3(BJ)": 5.42}}, "top": {"distances_Å": {"M–X": 2.15, "M–Y": 2.84, "Y–H": 1.45, "X–H": 1.41}, "Bader_charges": {"M": 2.63, "X": -1.28, "Y": -0.28, "H": 0.3}, "other_bonds_changed": {"made": {"O–Zr": 2, "Zr–S(Y)": 2}}, "gap_at_Γ_eV": {"r²SCAN+rVV10": 3.61, "PBE0-D3(BJ)": 5.34}}, "products": {"distances_Å": {"M–X": 2.2, "M–Y": 3.0, "Y–H": 3.96, "X–H": 1.0}, "Bader_charges": {"M": 2.64, "X": -1.35, "Y": -0.56, "H": 0.63}, "Y's_neighbours_Å": "H 1.35, Zr 2.82, Zr 2.85, Zr 2.87, Zr 2.92, Zr 3.00", "other_bonds_changed": {"made": {"O–Zr": 1, "Zr–S(Y)": 4}}, "gap_at_Γ_eV": {"r²SCAN+rVV10": 3.38, "PBE0-D3(BJ)": 5.08}}, "atoms_about_M_at_the_top_Å": "Zr(M) 0.00 0.00 0.00; O 1.61 -1.25 -0.05; O -0.58 -1.53 1.30; O -1.98 0.04 -0.65; O -0.40 2.09 -0.15; O 0.32 0.20 -2.11; O(X) 0.67 1.02 1.77; H(H) 1.48 1.65 0.80; S(Y) 2.31 1.62 -0.39; H 3.20 1.07 0.48; Zr -0.45 2.96 1.86; Zr 2.20 0.94 3.12; O 3.82 -0.05 -1.72; O 0.91 4.17 0.94; O 0.35 2.41 3.87; O 2.94 2.76 2.17; O 1.79 3.90 -1.61; Zr 5.15 1.64 -0.98; O 4.25 3.55 -0.73", "rates": {"25 °C": {"log10_prefactor_per_s": 14.3, "log10_rate_once_there_per_s": 2.7, "log10_rate_at_1_bar_per_s": -45.1, "its_range_over_the_methods": [-53.4, -42.7], "free_energy_of_reaction_eV": 2.19}, "400 °C": {"log10_prefactor_per_s": 13.6, "log10_rate_once_there_per_s": 8.5, "log10_rate_at_1_bar_per_s": -17.8, "its_range_over_the_methods": [-21.5, -16.8], "free_energy_of_reaction_eV": 2.88}, "900 °C": {"log10_prefactor_per_s": 13.4, "log10_rate_once_there_per_s": 10.5, "log10_rate_at_1_bar_per_s": -8.4, "its_range_over_the_methods": [-10.5, -7.8], "free_energy_of_reaction_eV": 3.77}}}}, {"cell": 2, "atoms_M_and_X": [106, 2], "chosen_for": "a low top", "outcome": "The path has one saddle. The barrier counts from another minimum of the molecule's, which lies 0.09 eV under the path's start. The molecule rests on another atom than M, and the barrier includes its move from there, where it may split more easily. M and X stay bonded in the products.", "over_the_free_gas_and_the_bare_film_eV": {"before the top": {"r²SCAN+rVV10": 0.82, "r²SCAN": 1.31, "rev-vdW-DF2": 0.89, "PBE0-D3(BJ)": 0.67}, "top": {"r²SCAN+rVV10": 1.0, "r²SCAN": 1.5, "rev-vdW-DF2": 1.06, "PBE0-D3(BJ)": 0.91}, "products": {"r²SCAN+rVV10": 0.33, "r²SCAN": 0.82, "rev-vdW-DF2": 0.49, "PBE0-D3(BJ)": 0.14}}, "barrier_eV": {"r²SCAN+rVV10": 0.18, "r²SCAN": 0.19, "rev-vdW-DF2": 0.16, "PBE0-D3(BJ)": 0.24}, "r²SCAN+rVV10": {"zero-point_energies_to_add_eV": {"before the top": 0.14, "top": 0.04, "products": 0.15}, "top's_imaginary_wavenumber_with_the_rest_of_the_film_held_per_cm": 370, "bare_film": {"M's_neighbours_Å": "O 1.97, O 2.06, O 2.15, O 2.15, O 2.23, O 2.32", "X's_neighbours_Å": "Zr 2.23, Zr 2.24, Zr 2.29, Zr 2.41", "angles_at_X_from_M_degrees": [96, 100, 121], "distances_Å": {"M–X": 2.23}, "Bader_charges": {"M": 2.66, "X": -1.35}, "gap_at_Γ_eV": {"r²SCAN+rVV10": 4.16, "PBE0-D3(BJ)": 6.01}}, "before the top": {"distances_Å": {"M–X": 2.29, "M–Y": 3.39, "Y–H": 1.35, "X–H": 4.04}, "Bader_charges": {"M": 2.64, "X": -1.36, "Y": 0.08, "H": -0.08}, "Y's_neighbours_Å": "H 1.34, H 1.35, Zr 2.86, Zr 3.28", "other_bonds_changed": {"made": {"O–Zr": 1, "Zr–S(Y)": 1}}, "gap_at_Γ_eV": {"r²SCAN+rVV10": 3.64, "PBE0-D3(BJ)": 5.39}}, "top": {"distances_Å": {"M–X": 2.42, "M–Y": 2.86, "Y–H": 1.49, "X–H": 1.5}, "Bader_charges": {"M": 2.6, "X": -1.33, "Y": -0.4, "H": 0.28}, "other_bonds_changed": {"made": {"O–Zr": 3, "O–Zr(M)": 1, "Zr–S(Y)": 2}, "parted": {"O–Zr(M)": 1, "O–Zr": 1}}, "gap_at_Γ_eV": {"r²SCAN+rVV10": 3.66, "PBE0-D3(BJ)": 5.5}}, "products": {"distances_Å": {"M–X": 2.46, "M–Y": 2.76, "Y–H": 2.25, "X–H": 0.99}, "Bader_charges": {"M": 2.61, "X": -1.36, "Y": -0.7, "H": 0.6}, "Y's_neighbours_Å": "H 1.35, Zr 2.71, Zr 2.76, Zr 2.89", "other_bonds_changed": {"made": {"O–Zr": 2, "O–Zr(M)": 1, "Zr–S(Y)": 2}, "parted": {"O–Zr(M)": 1}}, "gap_at_Γ_eV": {"r²SCAN+rVV10": 3.66, "PBE0-D3(BJ)": 5.43}}, "atoms_about_M_at_the_top_Å": "Zr(M) 0.00 0.00 0.00; O -1.23 -0.48 1.50; O 1.53 -1.31 -0.14; O -0.13 0.09 -2.03; O 1.43 1.04 1.05; H(H) -1.66 1.58 -0.61; O(X) -0.37 2.34 -0.48; O -0.88 -2.38 -0.36; O 2.21 1.25 -1.30; S(Y) -2.70 0.53 -0.76; Zr -2.62 -1.93 0.83; Zr 0.52 2.10 -2.59; H -2.66 0.49 -2.11; O -1.12 2.34 2.25; Zr 2.20 2.86 0.01; O 1.05 3.45 1.63; Zr -0.89 4.03 0.98; O -1.51 2.64 -3.10; O 1.34 3.89 -1.76; O -4.35 -0.99 1.16; O -3.54 3.20 -0.69; Zr -5.02 2.11 0.15", "rates": {"25 °C": {"log10_prefactor_per_s": 14.4, "log10_rate_once_there_per_s": 11.3, "log10_rate_at_1_bar_per_s": -13.2, "its_range_over_the_methods": [-21.5, -11.7], "free_energy_of_reaction_eV": 0.97}, "400 °C": {"log10_prefactor_per_s": 13.6, "log10_rate_once_there_per_s": 12.2, "log10_rate_at_1_bar_per_s": -3.5, "its_range_over_the_methods": [-7.2, -2.9], "free_energy_of_reaction_eV": 1.62}, "900 °C": {"log10_prefactor_per_s": 13.4, "log10_rate_once_there_per_s": 12.6, "log10_rate_at_1_bar_per_s": 0.0, "its_range_over_the_methods": [-2.2, 0.3], "free_energy_of_reaction_eV": 2.43}}}}, {"cell": 2, "atoms_M_and_X": [107, 39], "chosen_for": "low products", "outcome": "The path has one saddle.", "over_the_free_gas_and_the_bare_film_eV": {"before the top": {"r²SCAN+rVV10": 0.79, "r²SCAN": 1.28, "rev-vdW-DF2": 0.89, "PBE0-D3(BJ)": 0.64}, "top": {"r²SCAN+rVV10": 1.36, "r²SCAN": 1.84, "rev-vdW-DF2": 1.41, "PBE0-D3(BJ)": 1.26}, "products": {"r²SCAN+rVV10": 0.24, "r²SCAN": 0.73, "rev-vdW-DF2": 0.37, "PBE0-D3(BJ)": 0.03}}, "barrier_eV": {"r²SCAN+rVV10": 0.56, "r²SCAN": 0.56, "rev-vdW-DF2": 0.52, "PBE0-D3(BJ)": 0.62}, "r²SCAN+rVV10": {"zero-point_energies_to_add_eV": {"before the top": 0.15, "top": 0.03, "products": 0.19}, "top's_imaginary_wavenumber_with_the_rest_of_the_film_held_per_cm": 386, "bare_film": {"M's_neighbours_Å": "O 1.96, O 2.04, O 2.09, O 2.11, O 2.18, O 2.30", "X's_neighbours_Å": "Zr 1.96, Zr 2.00", "angles_at_X_from_M_degrees": [146], "distances_Å": {"M–X": 1.96}, "Bader_charges": {"M": 2.64, "X": -1.28}, "gap_at_Γ_eV": {"r²SCAN+rVV10": 4.16, "PBE0-D3(BJ)": 6.01}}, "before the top": {"distances_Å": {"M–X": 2.07, "M–Y": 2.8, "Y–H": 1.33, "X–H": 2.24}, "Bader_charges": {"M": 2.62, "X": -1.31, "Y": 0.01, "H": -0.01}, "Y's_neighbours_Å": "H 1.33, H 1.34, Zr 2.80, Zr 3.20", "other_bonds_changed": {"made": {"O(X)–Zr": 1}}, "gap_at_Γ_eV": {"r²SCAN+rVV10": 3.71, "PBE0-D3(BJ)": 5.44}}, "top": {"distances_Å": {"M–X": 2.26, "M–Y": 2.77, "Y–H": 1.45, "X–H": 1.4}, "Bader_charges": {"M": 2.6, "X": -1.32, "Y": -0.42, "H": 0.26}, "other_bonds_changed": {"made": {"O(X)–Zr": 1, "Zr–S(Y)": 1}}, "gap_at_Γ_eV": {"r²SCAN+rVV10": 3.64, "PBE0-D3(BJ)": 5.39}}, "products": {"distances_Å": {"M–X": 2.56, "M–Y": 2.66, "Y–H": 2.62, "X–H": 0.99}, "Bader_charges": {"M": 2.6, "X": -1.36, "Y": -0.61, "H": 0.64}, "Y's_neighbours_Å": "H 1.36, Zr 2.62, Zr 2.66, Zr 2.87, Zr 3.06", "other_bonds_changed": {"made": {"O–Zr": 1, "O(X)–Zr": 1, "Zr–S(Y)": 3}, "parted": {"O–Zr": 1}}, "gap_at_Γ_eV": {"r²SCAN+rVV10": 3.4, "PBE0-D3(BJ)": 5.11}}, "atoms_about_M_at_the_top_Å": "Zr(M) 0.00 0.00 0.00; O -0.28 1.88 0.72; O 0.58 -0.55 1.91; O -1.47 0.78 -1.30; O -0.94 -1.82 -0.79; O(X) 1.91 1.14 -0.41; O -1.95 -0.32 1.11; H(H) 2.13 0.01 -1.21; S(Y) 1.53 -0.96 -2.10; H 2.14 -1.91 -1.35; Zr 1.27 3.20 0.40; O 0.52 3.21 -1.65; O 2.92 -2.20 0.32; O 2.32 2.22 1.95; Zr 2.36 1.95 -2.46; O 0.59 -3.14 -3.13; O 3.16 3.15 -0.78; Zr 4.15 1.89 0.82; O 4.92 0.31 -0.58; O 3.70 0.64 -3.28", "rates": {"25 °C": {"log10_prefactor_per_s": 14.8, "log10_rate_once_there_per_s": 5.3, "log10_rate_at_1_bar_per_s": -19.1, "its_range_over_the_methods": [-27.3, -17.5], "free_energy_of_reaction_eV": 0.93}, "400 °C": {"log10_prefactor_per_s": 13.9, "log10_rate_once_there_per_s": 9.7, "log10_rate_at_1_bar_per_s": -6.1, "its_range_over_the_methods": [-9.8, -5.4], "free_energy_of_reaction_eV": 1.61}, "900 °C": {"log10_prefactor_per_s": 13.7, "log10_rate_once_there_per_s": 11.2, "log10_rate_at_1_bar_per_s": -1.5, "its_range_over_the_methods": [-3.6, -1.1], "free_energy_of_reaction_eV": 2.48}}}}, {"cell": 3, "atoms_M_and_X": [90, 60], "chosen_for": "a low top", "outcome": "The path has 2 saddles. The molecule rests on another atom than M, and the barrier includes its move from there, where it may split more easily. With the final settings and zero-point energies next to no barrier is left, so it has no rate. M and X stay bonded in the products.", "over_the_free_gas_and_the_bare_film_eV": {"before the top": {"r²SCAN+rVV10": 1.12, "r²SCAN": 1.59, "rev-vdW-DF2": 1.2, "PBE0-D3(BJ)": 0.87}, "top": {"r²SCAN+rVV10": 1.15, "r²SCAN": 1.62, "rev-vdW-DF2": 1.22, "PBE0-D3(BJ)": 0.92}, "products": {"r²SCAN+rVV10": 0.33, "r²SCAN": 0.81, "rev-vdW-DF2": 0.51, "PBE0-D3(BJ)": 0.16}}, "barrier_eV": {"r²SCAN+rVV10": 0.03, "r²SCAN": 0.03, "rev-vdW-DF2": 0.02, "PBE0-D3(BJ)": 0.04}, "r²SCAN+rVV10": {"zero-point_energies_to_add_eV": {"before the top": 0.11, "top": 0.08, "products": 0.17}, "top's_imaginary_wavenumber_with_the_rest_of_the_film_held_per_cm": 179, "each_step's_start,_saddle_and_end_over_the_path's_start,_at_the_search's_settings,_eV": [[0.0, 0.03, -1.04], [-1.03, -0.51, -0.76]], "bare_film": {"M's_neighbours_Å": "O 2.01, O 2.08, O 2.08, O 2.14, O 2.20, O 2.25", "X's_neighbours_Å": "Zr 2.01, Zr 2.13, Zr 2.16", "angles_at_X_from_M_degrees": [99, 151], "distances_Å": {"M–X": 2.01}, "Bader_charges": {"M": 2.63, "X": -1.29}, "gap_at_Γ_eV": {"r²SCAN+rVV10": 3.95, "PBE0-D3(BJ)": 5.81}}, "before the top": {"distances_Å": {"M–X": 2.06, "M–Y": 3.37, "Y–H": 1.34, "X–H": 3.42}, "Bader_charges": {"M": 2.63, "X": -1.3, "Y": -0.17, "H": 0.03}, "Y's_neighbours_Å": "H 1.34, H 1.38, Zr 2.83, Zr 3.03, Zr 3.25", "other_bonds_changed": {"made": {"Zr–S(Y)": 2}}, "gap_at_Γ_eV": {"r²SCAN+rVV10": 3.61, "PBE0-D3(BJ)": 5.37}}, "top": {"distances_Å": {"M–X": 2.06, "M–Y": 3.32, "Y–H": 1.38, "X–H": 3.03}, "Bader_charges": {"M": 2.62, "X": -1.3, "Y": -0.27, "H": 0.18}, "other_bonds_changed": {"made": {"Zr–S(Y)": 2}}, "gap_at_Γ_eV": {"r²SCAN+rVV10": 3.6, "PBE0-D3(BJ)": 5.36}}, "products": {"distances_Å": {"M–X": 2.2, "M–Y": 2.98, "Y–H": 2.31, "X–H": 0.98}, "Bader_charges": {"M": 2.63, "X": -1.35, "Y": -0.81, "H": 0.63}, "Y's_neighbours_Å": "H 1.37, Zr 2.63, Zr 2.69, Zr 2.98, Zr 3.15", "other_bonds_changed": {"made": {"Zr–S(Y)": 2}}, "gap_at_Γ_eV": {"r²SCAN+rVV10": 3.81, "PBE0-D3(BJ)": 5.66}}, "atoms_about_M_at_the_top_Å": "Zr(M) 0.00 0.00 0.00; O -0.88 1.73 0.68; O(X) -1.15 -0.77 1.52; O -1.52 -0.91 -1.07; O 1.61 -0.14 1.44; O 1.55 -1.01 -1.18; O 1.25 1.70 -0.67; H -0.17 -2.20 1.02; O -0.82 1.23 -2.51; Zr -2.91 -1.22 0.41; S(Y) 0.93 -3.01 1.05; Zr 3.22 -1.37 0.70; O -3.35 0.74 0.99; H(H) 0.80 -2.91 2.42; O -0.39 -3.91 -1.10; Zr -1.76 -0.88 3.60; O -2.51 -3.23 0.74; Zr 1.71 -0.85 3.72; O 0.01 -2.06 3.64; O -3.57 -1.49 2.37; O 3.26 -2.24 2.69; O 3.18 -4.62 1.07; O 0.21 -5.53 1.88", "rates": {"25 °C": {"free_energy_of_reaction_eV": 0.99}, "400 °C": {"free_energy_of_reaction_eV": 1.67}, "900 °C": {"free_energy_of_reaction_eV": 2.53}}}, "doubts": ["Some of these results are doubtful; see the notes after them."], "notes_on_the_results": {"doubts": ["The path's stretches weren't all joined by saddles' own descents, so it may have a further hump."]}}], "run_times": ["r²SCAN+rVV10 relaxation of the film alone, in VASP, 3 runs (108 atoms): 256 to 427 s each on 16 vCPUs (AMD EPYC, Intel Xeon).", "a search for the reaction's paths with the learned potential PET-MAD and D3(BJ), 3 runs (111 atoms): 5,906 to 8,399 s each on 8 vCPUs (AMD EPYC, Intel Xeon).", "r²SCAN+rVV10 search for the saddle and its two sides, in VASP, with the learned potential PET-MAD choosing the steps, 6 runs (111 atoms): 1,618 to 7,341 s each on 16 vCPUs (AMD EPYC, Intel Xeon).", "r²SCAN+rVV10 relaxation of the products, in VASP, with the learned potential PET-MAD choosing the steps, 6 runs (111 atoms): 282 to 464 s each on 16 vCPUs (AMD EPYC).", "r²SCAN+rVV10 relaxation of the film once the gas is taken out, in VASP, with the learned potential PET-MAD choosing the steps, 7 runs (108 atoms): 381 to 1,770 s each on 16 vCPUs (AMD EPYC, Intel Xeon).", "a search for the molecule's other poses with the learned potential PET-MAD and D3(BJ), 5 runs (111 atoms): 90 to 148 s each on 4 vCPUs (AMD EPYC).", "single points in r²SCAN+rVV10, then rev-vdW-DF2, then r²SCAN, then PBE0-D3(BJ), in VASP, 20 runs (3 to 111 atoms): 213 to 9,110 s each on 16 vCPUs (AMD EPYC, Intel Xeon).", "r²SCAN+rVV10 vibrations of the reacting atoms, by finite differences, in VASP, 22 runs (108 to 111 atoms): 800 to 3,553 s each on 16 vCPUs (AMD EPYC, Intel Xeon).", "r²SCAN+rVV10 single points with no spin, opposed spins and as a triplet, in VASP, 11 runs (111 atoms): 736 to 1,757 s each on 16 vCPUs (AMD EPYC, Intel Xeon).", "r²SCAN+rVV10 relaxation of the intact molecule, in VASP, with the learned potential PET-MAD choosing the steps (111 atoms): 188 s on 16 vCPUs (AMD EPYC).", "r²SCAN+rVV10 relaxation and vibrations of the free gas, in VASP (3 atoms): 383 s on 16 vCPUs (AMD EPYC)."]}